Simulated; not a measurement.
{"formula": "BaAl4Se7", "space_group": "Pc", "property": "the band gap in the modified Becke–Johnson potential, a semilocal stand-in for a hybrid", "method": {"name": "the mBJ potential, starting from the crystal as relaxed in r²SCAN+rVV10", "program": "VASP 6.6.1", "run_in": "mBJ", "in_general": "Tran and Blaha's potential (2009) is made for gaps. It is self-consistent on the ground state's structure and magnetic order, without spin–orbit coupling. In our tests against measured gaps, it erred by 0.2 eV without bias for 29 common s–p semiconductors, where r²SCAN was 0.55 too low. mBJ averaged 0.7 too low for wide-gap insulators, 0.4 for empty d shells and 1.3 for copper(I). Open d shells can be far off. VASP gives the potential and its levels, and our own scripts find the band edges.", "caveats": ["The authors of mBJ fitted its two parameters to the measured band gaps of 23 solids, and this crystal may have been among them."]}, "values": {"band_gap_in_mBJ_in_eV": 3.21, "excess_of_the_least_direct_gap_over_the_band_gap_in_mBJ_in_eV": 0}, "structure": {"cell": {"a": 7.652, "b": 6.523, "c": 14.704, "beta": 121.17}, "sites": [["Ba", "2a", 0, 0.1444, 0], ["Al", "2a", 0.0739, 0.3452, 0.3184], ["Al", "2a", 0.3296, 0.1345, 0.8209], ["Al", "2a", 0.559, 0.338, 0.3051], ["Al", "2a", 0.5652, 0.4882, 0.0445], ["Se", "2a", 0.0025, -0.0003, 0.2673], ["Se", "2a", 0.2393, 0.394, 0.5025], ["Se", "2a", 0.2402, 0.4791, 0.739], ["Se", "2a", 0.4703, 0.0125, 0.2253], ["Se", "2a", 0.5596, 0.1358, 0.0061], ["Se", "2a", 0.7481, 0.4745, 0.7401], ["Se", "2a", 0.7788, 0.3522, 0.4913]], "relaxed_in": "r²SCAN+rVV10", "starting_structure": "a measured one from the Crystallography Open Database"}, "notes_on_the_results": {"notes": ["Band gap in mBJ, by VASP, on the structure that r²SCAN+rVV10 gave: 3.21 eV, direct, at the zone-boundary point k = (0, 0.5, 0). Here k is in the reciprocal axes of the conventional cell.", "The potential's strength c, which follows from the cell's mean of |∇ρ|/ρ, is 1.23. Becke and Johnson's own potential has c = 1.", "Band gap in r²SCAN+rVV10 itself, by our DFT code in the ground state: 2.89 eV, direct, at the zone-boundary point k = (0, 0.5, 0)."]}, "run_times": {"this_calculation": ["VASP, mBJ ground state and band-edge search (24 atoms, 18 k-points): 15 min on 16 vCPUs (AMD EPYC)."]}}